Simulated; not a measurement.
{"series": "Guests making the same hops into vacancies of amorphous W₆₄B₂₀N₁₆, in which only the guest changes", "guest": "Ag", "host": "amorphous W₆₄B₂₀N₁₆", "what": "One Ag atom on a site of W, hopping into a vacancy of that site's element beside it. A real glass needn't diffuse by vacancies, which can close up, above all when it's warm.", "method": "Plane-wave PAW DFT in our DFT code, in neutral cells at the host's own lattice, with a Gaussian smearing of 0.1 eV and no vibrational terms. r²SCAN relaxed the atoms to about 0.025 eV/Å, and ran climbing-image elastic bands to 0.06, at the one k-point (¼, ¼, ¼) and without the program's default test that a top has only one unstable direction. Its energies are single points with a search for lower electronic states, on a shifted 2×2×2 mesh, with a smooth cutoff centred on 510 eV, and are extrapolated to no smearing. PBEsol and RPBE have the same structures, scaled to the host's volume in that functional, with no relaxation or search of their own, so a very low barrier can come out negative. They start from r²SCAN's state, or for a foreign guest from V to Ni afresh, with a moment on it.", "search": "The learned potential PET-MAD-S 1.6 tried 24 random vacancies, each with up to three of its nearest like atoms. 24 stayed open at both ends of a hop with a barrier, and each took its easiest such hop. r²SCAN ran 12 of them for the host's own atom, and these are among those that it confirmed. So they aren't a fair sample of all its sites, and probably favour that atom over a guest. A guest starts from that atom's band. The potential also relaxed three bowed paths for it, and r²SCAN ran the lowest that went another way, if that was about as low. Other neighbours' hops, and the vacancy's way back round the guest, weren't tried.", "definitions": "The substitution energy is that of exchanging a host atom for the guest, with both elements as reservoirs. It and the binding count from any lower state to which the host relaxed once its atom was put back (host_settled_by_eV). A vacancy's formation energy is against its own element too. The binding is positive where the guest makes the vacancy cheaper to form. The barrier is the path's top over its start. The activation over the host's own atom is the guest's barrier, less that atom's on the same hop and less the binding. An element's reference is its crystal, relaxed in each functional: face-centred cubic Ag; body-centred cubic W. A rate is (kT/h) exp(−barrier/kT), with that prefactor assumed, for a guest that is already at the start. It ignores the hop back, and so is no rate of diffusion. Neighbours lie within 0.45 Å of the sum of the two covalent radii. Charges and volumes are Bader's, and are null where the program warned of unstable basins at or beside the guest, and for Be, whose charges proved erratic. Moments are Hirshfeld's, and in a host that is otherwise no magnet a small one on the cell alone may be an artefact. atoms_near lists those within 3.6 Å of the guest, by their x, y and z from it in Å. band is at the one k-point, and gives each image's distance of the guest from its start in Å, and its energy in eV. Of the other bands, an unfinished one was usually stopped as too high, so its top is no saddle, and one to no well ends under 0.05 eV below its top. band's_warnings are the program's own codes. estimated_change_at_a_relaxed_volume_eV comes from the pressures and the bulk modulus, and isn't included in any value.", "lab_check": "This sort of host hasn't been checked. In metallic glasses, changes between guests in the main method's mean activation over the host's own atom missed those in measured activation energies of diffusion by 105% of their size.", "known_errors": "Sites differ, and one guest's barriers in one host scatter by a median 60% of their mean. A missed path leaves a barrier too high. Twice as many bowed paths from another seed moved 48 barriers by a mean of 0.000 eV (0.0% of their mean size). Going from the one k-point to the mesh moved 1309 barriers of voids and vacancies by a mean of 0.05 eV (5% of their mean size), and a 3×3×3 mesh then moved 16 voids' barriers by a mean of 0.02 eV (1% of their mean size). VASP's r²SCAN, on the same structures, differed from 23 barriers by a mean of 0.005 eV (0.5% of their mean size). The test of a top's order left 13 voids' barriers unchanged, 12 of them in metallic glasses. Three more, in trial cells of nitrides, gave no comparison, as the repeat found a lower start. No larger cell was tried.", "the_host": {"cells": "3 periodic cells with no surface, chosen from four or five for a low energy and no strong Bragg peak, though so small a cell can be partly ordered or demixed. Learned potentials quenched them from the melt (NEP89, under 1 GPa, at about 10 and 200 K/ps; PET-MAD-S 1.6 at about 400 K/ps), with springs to keep hot anions from pairing. The learned PET-MAD-S 1.6 annealed each briefly and kept whichever of 630 or more local disturbances, swaps of unlike atoms among them, lowered it, and r²SCAN relaxed it to about zero stress. Such a glass can still settle further, and a deposited film can be more porous, less pure or crystalline.", "atoms_in_a_cell": {"B": 22, "N": 18, "W": 70}, "in_r²SCAN_without_spin": {"density_g_cm3": 16.06, "one_cell's_rough_bulk_modulus_GPa": 290, "states_at_the_Fermi_level_per_eV_and_atom": 0.43, "mean_Bader_charges_e": {"B": -0.95, "N": -1.54, "W": 0.7}}}, "over_the_hops": {"on_W_sites": {"substitution_energy_eV": {"count": 4, "mean": {"r²SCAN": 2.16, "PBEsol": 2.05, "RPBE": 2.11}, "r²SCAN's_range": [1.84, 2.43], "r²SCAN's_standard_error": 0.14, "methods'_agreement_beyond_0.05_eV": {"on_each_member's_sign": {"agree": 4, "disagree": 0}, "on_each_pair's_order": {"agree": 6, "disagree": 0}}}, "binding_to_the_vacancy_eV": {"count": 2, "mean": {"r²SCAN": 0.84, "PBEsol": 0.83, "RPBE": 0.88}, "r²SCAN's_range": [0.8, 0.89], "r²SCAN's_standard_error": 0.05, "methods'_agreement_beyond_0.05_eV": {"on_each_member's_sign": {"agree": 2, "disagree": 0}, "on_each_pair's_order": {"agree": 0, "disagree": 0, "too_close_to_tell": 1}}}, "barrier_eV": {"count": 2, "mean": {"r²SCAN": 0.21, "PBEsol": 0.16, "RPBE": 0.15}, "r²SCAN's_range": [0.09, 0.34], "r²SCAN's_standard_error": 0.12, "methods'_agreement_beyond_0.05_eV": {"on_each_member's_sign": {"agree": 1, "disagree": 0, "too_close_to_tell": 1}, "on_each_pair's_order": {"agree": 1, "disagree": 0}}}, "activation_over_the_host's_own_atom_eV": {"count": 2, "mean": {"r²SCAN": -1.52, "PBEsol": -1.4, "RPBE": -1.43}, "r²SCAN's_range": [-1.56, -1.48], "r²SCAN's_standard_error": 0.04, "methods'_agreement_beyond_0.05_eV": {"on_each_member's_sign": {"agree": 2, "disagree": 0}, "on_each_pair's_order": {"agree": 0, "disagree": 1}}}}}, "hops": [{"hop": 1, "cell": 2, "between_sites_of": "W", "barrier_eV": {"r²SCAN": 0.34, "PBEsol": 0.33, "RPBE": 0.32}, "end_over_start_eV": {"r²SCAN": 0.13, "PBEsol": 0.09, "RPBE": 0.12}, "substitution_energy_eV": {"r²SCAN": 2.0, "PBEsol": 1.96, "RPBE": 1.99}, "binding_to_the_vacancy_eV": {"r²SCAN": 0.89, "PBEsol": 0.84, "RPBE": 0.92}, "activation_over_the_host's_own_atom_eV": {"r²SCAN": -1.56, "PBEsol": -1.23, "RPBE": -1.38}, "barrier_of_the_host's_own_atom_eV": {"r²SCAN": 1.01, "PBEsol": 0.71, "RPBE": 0.78}, "vacancy's_formation_energy_with_no_guest_eV": {"r²SCAN": 1.49, "PBEsol": 1.82, "RPBE": 1.51}, "log10_of_the_hop's_rate_per_s": {"100 °C": {"r²SCAN": 8.4, "PBEsol": 8.4, "RPBE": 8.6, "spread": 0.2}, "400 °C": {"r²SCAN": 10.6, "PBEsol": 10.7, "RPBE": 10.8, "spread": 0.2}}, "in_r²SCAN": {"with_no_vacancy": {"distance_from_the_site_Å": 0.1, "neighbours": {"B": {"count": 2, "shortest_Å": 2.19, "mean_Å": 2.3}, "N": {"count": 1, "shortest_Å": 2.17, "mean_Å": 2.17}, "W": {"count": 10, "shortest_Å": 2.72, "mean_Å": 3.01}}, "charge_e": 0.01, "volume_Å³": 14.6, "moment_μB": 0.0}, "at_the_start": {"neighbours": {"B": {"count": 2, "shortest_Å": 2.28, "mean_Å": 2.28}, "N": {"count": 1, "shortest_Å": 2.52, "mean_Å": 2.52}, "W": {"count": 8, "shortest_Å": 2.76, "mean_Å": 2.94}}, "charge_e": 0.04, "volume_Å³": 15.6, "moment_μB": 0.0, "atoms_near": "B -0.05 2.21 -0.55; B -1.60 0.14 1.63; N -0.86 -0.82 -2.23; N 2.35 -1.03 -0.65; W -0.38 2.21 1.61; W 1.35 -0.46 -2.37; W -1.08 -2.33 1.25; N 0.61 -2.81 0.13; W 0.32 -0.12 2.93; W -0.66 1.38 -2.55; W 1.95 -1.82 1.34; W -2.42 1.88 0.08; W -2.41 -1.76 -1.08; B 2.61 0.06 2.26; B 2.79 1.98 -1.12"}, "at_the_top": {"neighbours": {"B": {"count": 2, "shortest_Å": 2.21, "mean_Å": 2.43}, "N": {"count": 1, "shortest_Å": 2.29, "mean_Å": 2.29}, "W": {"count": 10, "shortest_Å": 2.67, "mean_Å": 3.13}}, "charge_e": 0.13, "volume_Å³": 15.6, "moment_μB": 0.0, "atoms_near": "B -0.85 1.91 -0.73; N 1.66 -1.37 -0.80; B -2.24 -0.17 1.41; W -1.13 1.93 1.47; W 0.64 -0.84 -2.52; W 1.27 -2.21 1.21; W -0.40 -0.44 2.80; B 1.88 -0.31 2.14; B 2.09 1.67 -1.31; N -1.61 -1.16 -2.35; N -0.08 -3.12 -0.06; W -1.37 0.98 -2.69; W -1.75 -2.63 1.05; W 0.94 3.22 -0.01; W 1.22 1.98 2.46; W 3.21 -0.15 -1.34; W -3.13 1.54 -0.12; B -0.37 2.90 -2.01"}, "moving_most_across_the_top": "the guest", "at_the_end": {"neighbours": {"B": {"count": 3, "shortest_Å": 2.25, "mean_Å": 2.4}, "N": {"count": 1, "shortest_Å": 2.28, "mean_Å": 2.28}, "W": {"count": 9, "shortest_Å": 2.69, "mean_Å": 2.98}}, "charge_e": 0.06, "volume_Å³": 15.3, "moment_μB": 0.0}, "jump_Å": 1.54, "neighbours_left_behind": 5, "other_atoms_that_moved_over_1_Å": [], "band": [[0.0, 0.0], [0.0, 0.12], [0.1, 0.13], [0.5, 0.25], [0.8, 0.29], [1.2, 0.21], [1.5, 0.12]], "moved_with_spin": false, "rise_in_the_cell's_pressure_from_start_to_top_GPa": -0.15, "estimated_change_at_a_relaxed_volume_eV": {"barrier": 0.0}}}, {"hop": 2, "cell": 2, "between_sites_of": "W", "no_barrier": "From both sites the guest relaxed to within 1 Å of one place, so it makes no hop between them.", "no_binding": "The guest's places with and without the vacancy are 2.2 Å apart, so the difference between two sites would count as binding.", "doubts": ["At the start, the guest lies over 1 Å from its place in the hop of the host's own atom."], "substitution_energy_eV": {"r²SCAN": 2.43, "PBEsol": 2.32, "RPBE": 2.36}, "barrier_of_the_host's_own_atom_eV": {"r²SCAN": 1.18, "PBEsol": 1.02, "RPBE": 1.04}, "vacancy's_formation_energy_with_no_guest_eV": {"r²SCAN": 1.67, "PBEsol": 1.92, "RPBE": 1.61}, "in_r²SCAN": {"with_no_vacancy": {"distance_from_the_site_Å": 0.1, "neighbours": {"B": {"count": 3, "shortest_Å": 2.44, "mean_Å": 2.57}, "N": {"count": 1, "shortest_Å": 2.29, "mean_Å": 2.29}, "W": {"count": 10, "shortest_Å": 2.68, "mean_Å": 2.88}}, "charge_e": -0.13, "volume_Å³": 14.2, "moment_μB": 0.0}, "at_the_start": {"neighbours": {"B": {"count": 2, "shortest_Å": 2.28, "mean_Å": 2.39}, "W": {"count": 9, "shortest_Å": 2.7, "mean_Å": 3.01}}, "charge_e": -0.14, "volume_Å³": 17.1, "moment_μB": 0.0, "atoms_near": "B -0.45 1.71 1.44; B -1.02 -1.82 -1.38; W -2.53 -0.93 0.12; N 2.12 0.24 1.79; W 2.50 -1.17 0.51; W 1.97 1.31 -1.54; W 1.39 -1.47 -2.04; W -2.30 1.75 0.27; N 0.65 0.47 -2.80; W 0.34 3.07 -0.01; W 0.47 -3.07 -0.24; W -1.61 0.50 2.76; W 1.19 1.70 2.84; N 0.07 -3.06 1.74"}}}, {"hop": 3, "cell": 3, "between_sites_of": "W", "barrier_eV": {"r²SCAN": 0.09, "PBEsol": -0.01, "RPBE": -0.01}, "end_over_start_eV": {"r²SCAN": -0.18, "PBEsol": -0.29, "RPBE": -0.2}, "substitution_energy_eV": {"r²SCAN": 1.84, "PBEsol": 1.86, "RPBE": 1.79}, "binding_to_the_vacancy_eV": {"r²SCAN": 0.8, "PBEsol": 0.83, "RPBE": 0.83}, "activation_over_the_host's_own_atom_eV": {"r²SCAN": -1.48, "PBEsol": -1.57, "RPBE": -1.48}, "barrier_of_the_host's_own_atom_eV": {"r²SCAN": 0.77, "PBEsol": 0.74, "RPBE": 0.65}, "vacancy's_formation_energy_with_no_guest_eV": {"r²SCAN": 1.85, "PBEsol": 2.05, "RPBE": 1.83}, "log10_of_the_hop's_rate_per_s": {"100 °C": {"r²SCAN": 11.7, "PBEsol": 12.9, "RPBE": 12.9, "spread": 1.2}, "400 °C": {"r²SCAN": 12.5, "PBEsol": 13.1, "RPBE": 13.1, "spread": 0.6}}, "in_r²SCAN": {"with_no_vacancy": {"distance_from_the_site_Å": 0.6, "neighbours": {"N": {"count": 2, "shortest_Å": 2.49, "mean_Å": 2.53}, "W": {"count": 10, "shortest_Å": 2.64, "mean_Å": 2.91}}, "charge_e": -0.25, "volume_Å³": 15.6, "moment_μB": 0.0}, "at_the_start": {"neighbours": {"N": {"count": 1, "shortest_Å": 2.33, "mean_Å": 2.33}, "W": {"count": 10, "shortest_Å": 2.62, "mean_Å": 2.98}}, "charge_e": -0.2, "volume_Å³": 17.3, "moment_μB": 0.0, "atoms_near": "N -0.42 1.96 -1.19; W 0.08 -2.61 -0.27; W 0.06 -1.51 2.32; W -1.76 2.22 0.28; W 0.91 2.63 0.65; N 1.94 0.87 -1.96; W -0.16 1.12 2.67; W 2.43 -1.67 0.49; W -1.85 0.79 -2.29; W -2.34 -1.80 -1.19; B 1.70 -2.07 -1.75; W 3.10 0.98 -0.19; W 0.95 -0.53 -3.14"}, "at_the_top": {"neighbours": {"N": {"count": 1, "shortest_Å": 2.54, "mean_Å": 2.54}, "W": {"count": 10, "shortest_Å": 2.63, "mean_Å": 3.0}}, "charge_e": -0.29, "volume_Å³": 17.7, "moment_μB": 0.0, "atoms_near": "N 0.23 2.10 -1.41; W 0.76 -2.47 -0.46; W -1.11 2.43 0.07; W 0.77 -1.42 2.16; W 0.52 1.21 2.50; W -1.74 -1.77 -1.39; W -1.17 0.92 -2.55; W 1.55 2.67 0.45; W -3.14 0.60 -0.47; B -3.06 -1.52 0.46; N 2.62 0.95 -2.11; W 3.11 -1.56 0.31; W -2.20 1.49 2.30"}, "moving_most_across_the_top": "the guest", "at_the_end": {"neighbours": {"W": {"count": 10, "shortest_Å": 2.65, "mean_Å": 2.84}}, "charge_e": -0.44, "volume_Å³": 17.0, "moment_μB": 0.0}, "jump_Å": 1.55, "neighbours_left_behind": 5, "other_atoms_that_moved_over_1_Å": [], "band": [[0.0, 0.0], [0.1, 0.0], [0.5, 0.09], [0.7, 0.11], [1.0, 0.08], [1.3, -0.03], [1.5, -0.07], [1.6, -0.1]], "moved_with_spin": false, "rise_in_the_cell's_pressure_from_start_to_top_GPa": 0.05, "estimated_change_at_a_relaxed_volume_eV": {"barrier": 0.0}}}, {"hop": 4, "cell": 3, "between_sites_of": "W", "no_barrier": "From both sites the guest relaxed to within 1 Å of one place, so it makes no hop between them.", "no_binding": "The guest's places with and without the vacancy are 2.4 Å apart, so the difference between two sites would count as binding.", "doubts": ["At the start, the guest lies over 1 Å from its place in the hop of the host's own atom."], "substitution_energy_eV": {"r²SCAN": 2.36, "PBEsol": 2.06, "RPBE": 2.3}, "barrier_of_the_host's_own_atom_eV": {"r²SCAN": 0.58, "PBEsol": 0.49, "RPBE": 0.55}, "vacancy's_formation_energy_with_no_guest_eV": {"r²SCAN": 2.36, "PBEsol": 2.52, "RPBE": 2.25}, "in_r²SCAN": {"with_no_vacancy": {"distance_from_the_site_Å": 0.0, "neighbours": {"B": {"count": 4, "shortest_Å": 2.16, "mean_Å": 2.25}, "W": {"count": 9, "shortest_Å": 2.71, "mean_Å": 2.95}}, "charge_e": -0.32, "volume_Å³": 14.6, "moment_μB": 0.0}, "at_the_start": {"neighbours": {"B": {"count": 2, "shortest_Å": 2.29, "mean_Å": 2.33}, "W": {"count": 9, "shortest_Å": 2.7, "mean_Å": 2.88}}, "charge_e": -0.41, "volume_Å³": 16.6, "moment_μB": 0.0, "atoms_near": "B -1.35 -1.62 0.90; B 1.23 1.69 1.11; W 0.91 -2.48 -0.54; W -0.38 2.75 0.04; W -0.50 1.34 2.43; W 2.77 -0.18 0.56; W -0.27 -0.84 -2.70; W -1.95 1.12 -1.81; W -2.77 0.40 0.70; W 2.15 0.02 -2.03; W -2.57 -1.62 -1.21; N -0.91 -2.55 -1.94; N 3.11 1.49 -0.85"}}}], "run_times": ["r²SCAN relaxations and elastic bands in our DFT code, for a hop into a vacancy, 4 runs (109 atoms): 33 to 39 s each on one H200.", "searches for lower electronic states, and single points in r²SCAN, PBEsol and RPBE, in our DFT code, 7 runs (109 to 110 atoms): 34 to 102 s each on one H200.", "a search for paths on the learned potential PET-MAD-S 1.6, 4 runs (109 atoms): 65 to 522 s each on 4 vCPUs (Intel Xeon).", "r²SCAN relaxations and elastic bands in our DFT code, for a hop into a vacancy, 4 runs (109 atoms): 20 to 32 s each on one H100.", "searches for lower electronic states, and single points in r²SCAN, PBEsol and RPBE, in our DFT code, 8 runs (109 to 110 atoms): 30 to 92 s each on one H100.", "r²SCAN relaxations in our DFT code, of a guest on the host's site, 4 runs (110 atoms): 192 to 260 s each on 8 vCPUs (Intel Xeon).", "r²SCAN relaxation of an element's crystal in our DFT code, 2 runs (1 atoms): 8 to 9 s each on 8 vCPUs (AMD EPYC).", "PBEsol relaxation of an element's crystal in our DFT code, 2 runs (1 atoms): 6 to 7 s each on 8 vCPUs (AMD EPYC).", "RPBE relaxation of an element's crystal in our DFT code, 2 runs (1 atoms): 7 to 8 s each on 8 vCPUs (AMD EPYC)."]}